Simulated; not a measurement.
{"material": "amorphous ZrO₂", "defect": "Pt in place of Zr", "method": "These results are calculated by density functional theory, in the hybrid HSE06 unless a key names another functional. The film is modelled by 6 periodic cells, with no surface, which were chosen from 12 for a low energy and a wide gap. First the learned potential PET-MAD-S 1.6 quenched them from the melt at about 70 K/ps, with springs to keep hot anions from pairing. r²SCAN then aged each by keeping whichever of over 100 local disturbances lowered it, and r²SCAN+rVV10 relaxed it to zero stress. Plain r²SCAN then relaxed its atoms once more. Each site is a random Zr atom of a cell. The film only relaxes about the defect, and isn't melted or annealed with it, so an impurity that was there during growth may be bonded otherwise. Our plane-wave PAW DFT code relaxed each charge at fixed volume and spin, first in r²SCAN (500 eV) from distorted starts and from the neighbouring charges' structures, and then in HSE06 (450 eV) from the best of those, at Γ. Spin–orbit coupling and zero-point motion are left out. Charged cells have Kumagai and Oba's correction, and vertical levels that of Gake et al., both in our own code, with the film's dielectric constants from perturbation theory in r²SCAN, at Γ in one to three of its cells.", "known_error": "In our tests, mostly on vacancies, H and main-group guests in oxides and nitrides, a site's thermodynamic level in HSE06 moved by 0.05 eV in VASP at the same structures (root mean square), by 0.2 in a cell four times as large, and by 0.2 with 60% more starts, which moved a mean of six sites by 0.1. Most hardly moved, and a few by 1 eV or more. Those starts moved HSE06's vertical levels by 0.4 eV, and formation energies in both HSE06 and r²SCAN by 0.2, apart from two sites in Si₃N₄. Where we compared them, HSE06's gaps of such cells lay from about 1.5 eV under measured ones (SiO₂ and AlN) to about 1 over (Nb₂O₅), so whether a level near an edge is in a real film's gap isn't settled.", "check_against_measurements": "In HSE06, eleven vertical levels in amorphous oxides were 0.9 eV from measured absorption, photoemission and detrapping energies (root mean square), which misses our bar of 0.6, though an absorption also has the attraction that these leave out. The error in a change was 1.2 eV, against 2.1 for predicting none. HSE06's thermodynamic levels in two silicate glasses failed against redox potentials in melts: under 80% of pairs were in order, and changes were worse than predicting none. A melt compensates each charge and these cells don't, and the errors follow the defect's charge, by about 1 eV for each unit.", "definitions": "A level is the Fermi level at which two relaxed charges are equal in energy, whatever barrier lies between them. A vertical level keeps the atoms of its first charge, and has no attraction between electron and hole. Each method's edges are its own highest filled and lowest empty levels of the same cell with nothing added. They can be tail states, and they and the film's own traps can lie on the miscoordinated atoms that a fast quench leaves. U is the level at which a charge gains an electron less that at which it loses one. It is given only at sites where every carrier is on or beside the defect, and the spin on the Pt changes in both steps with no bond between anions made or broken, so its mean needn't be the difference of the mean levels. A carrier counts as spread if under about half of it lies in a sphere of 15 atoms' volume. So small a cell can't hold a shallow, hydrogen-like state. A state with no unpaired electron is spin-restricted. Each method has its own state of each charge, which is the lowest that it found, except that one with a spread carrier has to be 0.7 eV lower to count, and one with a carrier trapped elsewhere 0.5 eV. Charges that weren't tried can be lower, as the film itself can trap further carriers. A bond is any contact within 0.45 Å of the covalent radii's sum that no third atom bridges at over 80°. Formation energies have the Fermi level at the method's own valence edge, and exchange atoms with fcc Pt and ω-Zr. They leave out what the glass itself gained, where undoing the defect shows a gain. If the Pt held all the change, its formal valence would be the charge plus 4. An atom's spin or share is that in its Voronoi cell.", "charges_tried": ["+1", "0", "−1", "−2", "−3", "−4"], "site": "6 of 6", "place_angstrom": [8.58, 4.17, 5.24], "bonds_of_the_Zr_that_was_there_in_r2scan": "O at 2.04, O at 2.05, O at 2.09, O at 2.12, O at 2.12, O at 2.37 Å", "the_host_cells_atoms_by_number_of_bonds_in_r2scan": {"O": {"2": 3, "3": 46, "4": 23}, "Zr": {"5": 1, "6": 15, "7": 19, "8": 1}}, "structure_before_relaxing_made_from_the_r2scan_host": {"lattice_angstrom": [[10.994, 0.081, 0.074], [0.081, 10.905, 0.126], [0.074, 0.126, 11.398]], "positions_angstrom": {"O1": [4.86, 6.27, 2.72], "O2": [1.33, 9.78, 9.16], "O3": [1.56, 4.63, 2.19], "O4": [8.63, 9.08, 5.44], "O5": [1.15, 8.59, 0.86], "O6": [3.17, 3.55, 7.18], "O7": [1.29, 1.63, 1.76], "O8": [3.25, 0.79, 4.55], "O9": [8.78, 1.88, 11.35], "O10": [1.94, 6.89, 8.3], "O11": [4.23, 0.2, 7.14], "O12": [4.74, 4.0, 4.58], "O13": [1.36, 8.25, 5.72], "O14": [10.68, 7.02, 3.38], "O15": [9.12, 9.49, 0.29], "O16": [6.85, 5.17, 5.95], "O17": [9.93, 2.84, 2.06], "O18": [4.96, 5.86, 8.53], "O19": [7.55, 9.6, 9.31], "O20": [2.74, 5.62, 5.71], "O21": [7.05, 10.8, 6.62], "O22": [7.15, 7.21, 10.56], "O23": [6.08, 8.7, 4.34], "O24": [2.41, 1.27, 8.63], "O25": [8.53, 10.79, 3.04], "O26": [8.61, 3.41, 7.22], "O27": [5.68, 0.13, 3.44], "O28": [7.58, 5.42, 1.07], "O29": [0.25, 1.06, 4.26], "O30": [7.29, 3.99, 10.38], "O31": [9.87, 10.48, 9.27], "O32": [3.7, 9.11, 5.3], "O33": [3.99, 8.4, 8.26], "O34": [10.1, 6.32, 1.08], "O35": [4.88, 6.81, 5.82], "O36": [9.74, 4.17, 11.08], "O37": [2.22, 6.03, 0.09], "O38": [5.79, 3.35, 7.77], "O39": [5.4, 1.76, 5.48], "O40": [8.26, 4.4, 3.23], "O41": [3.13, 10.69, 11.05], "O42": [10.56, 3.95, 4.82], "O43": [4.65, 7.76, 10.76], "O44": [3.84, 3.52, 2.21], "O45": [0.65, 4.57, 8.17], "O46": [1.56, 3.14, 10.99], "O47": [7.77, 1.54, 8.84], "O48": [0.28, 0.12, 0.01], "O49": [0.97, 2.34, 6.91], "O50": [8.19, 2.13, 5.07], "O51": [9.76, 0.25, 6.69], "O52": [10.43, 7.45, 10.1], "O53": [6.68, 10.76, 0.66], "O54": [9.17, 5.47, 8.89], "O55": [4.88, 5.27, 11.4], "O56": [10.93, 6.08, 6.26], "O57": [7.51, 7.74, 2.2], "O58": [3.2, 4.48, 9.71], "O59": [2.13, 3.36, 4.54], "O60": [9.99, 8.19, 7.39], "O61": [2.49, 6.91, 3.2], "O62": [8.65, 6.5, 4.8], "O63": [4.62, 2.54, 10.69], "O64": [10.85, 9.64, 4.29], "O65": [10.77, 2.22, 9.39], "O66": [2.59, 9.57, 2.97], "O67": [6.43, 2.47, 2.07], "O68": [5.2, 10.3, 9.78], "O69": [3.85, 0.82, 1.68], "O70": [1.78, 10.8, 6.7], "O71": [5.13, 8.7, 1.71], "O72": [6.96, 8.06, 7.41], "Zr73": [1.81, 3.17, 8.94], "Zr74": [4.86, 4.76, 6.45], "Zr75": [8.81, 6.31, 2.68], "Zr76": [0.59, 2.77, 3.28], "Zr77": [10.78, 2.15, 0.3], "Zr78": [8.27, 11.0, 10.63], "Zr79": [2.06, 10.68, 1.35], "Zr80": [8.59, 9.63, 7.56], "Zr81": [4.85, 0.69, 11.36], "Zr82": [5.99, 8.37, 9.26], "Zr83": [1.09, 4.3, 6.12], "Zr84": [8.92, 3.3, 9.26], "Zr85": [1.01, 6.73, 1.73], "Zr86": [5.31, 10.55, 5.5], "Zr87": [2.97, 1.64, 6.38], "Zr88": [1.74, 10.13, 4.79], "Zr89": [10.83, 6.56, 8.28], "Zr90": [9.38, 0.24, 4.6], "Zr91": [4.16, 8.17, 3.35], "Zr92": [4.9, 2.08, 3.3], "Zr93": [6.91, 7.29, 5.61], "Zr94": [7.09, 1.93, 6.89], "Zr95": [8.93, 6.11, 10.81], "Zr96": [6.99, 9.75, 2.47], "Zr97": [0.28, 0.51, 7.99], "Zr98": [10.95, 9.33, 10.79], "Zr99": [10.35, 7.87, 5.25], "Zr100": [8.01, 3.36, 1.32], "Zr101": [3.33, 10.3, 8.94], "Zr102": [2.94, 4.11, 0.49], "Zr103": [3.01, 7.53, 6.56], "Zr104": [3.26, 4.99, 3.58], "Zr105": [5.44, 4.09, 9.67], "Zr106": [3.37, 6.56, 9.74], "Zr107": [5.81, 6.78, 0.9], "Pt108": [8.58, 4.17, 5.24]}}, "gap_in_hse06_ev": 5.24, "gap_in_r2scan_ev": 4.07, "levels": [{"charges": "+1/0", "above_valence_edge_in_hse06_ev": 0.93, "below_conduction_edge_in_hse06_ev": 4.31, "above_valence_edge_in_r2scan_ev": 0.49}, {"charges": "0/−1", "above_valence_edge_in_hse06_ev": 2.62, "below_conduction_edge_in_hse06_ev": 2.62, "above_valence_edge_in_r2scan_ev": 1.96}, {"charges": "−1/−2", "above_valence_edge_in_hse06_ev": 2.89, "below_conduction_edge_in_hse06_ev": 2.35, "above_valence_edge_in_r2scan_ev": 2.24}, {"charges": "−2/−3", "above_valence_edge_in_hse06_ev": 4.62, "below_conduction_edge_in_hse06_ev": 0.62, "above_valence_edge_in_r2scan_ev": 3.8}, {"charges": "−3/−4", "above_valence_edge_in_hse06_ev": 3.58, "below_conduction_edge_in_hse06_ev": 1.66, "above_valence_edge_in_r2scan_ev": 2.79}, {"charges": "−2/−4", "above_valence_edge_in_hse06_ev": 4.1, "below_conduction_edge_in_hse06_ev": 1.14, "above_valence_edge_in_r2scan_ev": 3.29}], "vertical_levels": [{"from_charge": "+1", "to_charge": "0", "above_valence_edge_in_hse06_ev": 2.01, "below_conduction_edge_in_hse06_ev": 3.23}, {"from_charge": "0", "to_charge": "+1", "above_valence_edge_in_hse06_ev": 0.15, "below_conduction_edge_in_hse06_ev": 5.09}, {"from_charge": "0", "to_charge": "−1", "above_valence_edge_in_hse06_ev": 4.6, "below_conduction_edge_in_hse06_ev": 0.64}, {"from_charge": "−1", "to_charge": "0", "above_valence_edge_in_hse06_ev": 0.9, "below_conduction_edge_in_hse06_ev": 4.34}, {"from_charge": "−1", "to_charge": "−2", "above_valence_edge_in_hse06_ev": 4.17, "below_conduction_edge_in_hse06_ev": 1.07}, {"from_charge": "−2", "to_charge": "−1", "above_valence_edge_in_hse06_ev": 1.71, "below_conduction_edge_in_hse06_ev": 3.53}, {"from_charge": "−3", "to_charge": "−2", "above_valence_edge_in_hse06_ev": 2.87, "below_conduction_edge_in_hse06_ev": 2.37}, {"from_charge": "−3", "to_charge": "−4", "above_valence_edge_in_hse06_ev": 5.54, "below_conduction_edge_in_hse06_ev": -0.3, "notes_on_hse06": ["Here it lies within the conduction band."]}, {"from_charge": "−4", "to_charge": "−3", "above_valence_edge_in_hse06_ev": 2.17, "below_conduction_edge_in_hse06_ev": 3.07}], "u_by_charge_in_hse06_ev": {"0": 1.69, "−1": 0.27, "−2": 1.73, "−3": -1.03}, "states_in_hse06": [{"charge": "+1", "unpaired_electrons": 1, "carriers": "on or beside the defect", "lowest_of_the_charges_tried_at_fermi_levels": "below 0.93 eV", "formation_energy_in_r2scan_ev": 9.38, "correction_included_in_hse06_ev": 0.08, "bonds_of_the_added_Pt": "O at 1.91, O at 1.95, O at 1.97, O at 2.00, O at 2.06, O at 2.11 Å", "atoms_with_most_spin": [{"atom": "O16", "spin": 0.56, "from_the_added_atom_angstrom": 1.9, "bonds": "Pt at 1.91, Zr at 2.21, Zr at 2.55 Å"}, {"atom": "Pt108", "spin": 0.28}], "unpaired_electrons_tried_in_either_method": [1, 3, 5], "starts": {"HSE06": 3, "r²SCAN": 17}, "largest_force_ev_per_angstrom": 0.016, "relaxed_positions_of_atoms_that_moved_over_0.15_angstrom": {"O4": [8.54, 8.8, 5.49], "O16": [6.81, 4.79, 5.66], "O25": [8.52, 10.71, 3.18], "O26": [8.67, 3.56, 7.11], "O35": [4.98, 6.71, 5.91], "O47": [7.87, 1.65, 8.73], "O62": [8.65, 6.28, 4.95], "O63": [4.78, 2.41, 10.6], "O64": [10.84, 9.64, 4.46], "Zr84": [8.98, 3.41, 9.16], "Zr90": [9.51, 0.36, 4.59]}}, {"charge": "0", "unpaired_electrons": 0, "carriers": "on or beside the defect", "lowest_of_the_charges_tried_at_fermi_levels": "above 0.93 eV and below 2.62 eV", "formation_energy_in_r2scan_ev": 9.86, "bonds_of_the_added_Pt": "O at 1.98, O at 1.99, O at 2.02, O at 2.04, O at 2.06, O at 2.09 Å", "other_minima": [{"uncorrected_energy_over_this_in_hse06_ev": 1.17, "unpaired_electrons": 2}], "unpaired_electrons_tried_in_either_method": [0, 2, 4], "starts": {"HSE06": 2, "r²SCAN": 12}, "largest_force_ev_per_angstrom": 0.036, "relaxed_positions_of_atoms_that_moved_over_0.15_angstrom": {"O4": [8.53, 8.77, 5.53], "O12": [4.62, 3.91, 4.57], "O16": [6.77, 5.06, 5.74], "O25": [8.5, 10.71, 3.22], "O26": [8.65, 3.6, 7.15], "O30": [7.33, 4.1, 10.25], "O47": [7.87, 1.65, 8.74], "O50": [8.35, 2.22, 5.11], "O62": [8.71, 6.3, 4.95], "O63": [4.8, 2.4, 10.59], "O64": [10.82, 9.66, 4.48], "Zr84": [8.98, 3.42, 9.16], "Zr90": [9.5, 0.4, 4.61]}}, {"charge": "−1", "unpaired_electrons": 1, "carriers": "on or beside the defect", "lowest_of_the_charges_tried_at_fermi_levels": "above 2.62 eV and below 2.89 eV", "formation_energy_in_r2scan_ev": 11.82, "correction_included_in_hse06_ev": 0.08, "bonds_of_the_added_Pt": "O at 2.01, O at 2.01, O at 2.03, O at 2.05, O at 2.26 Å", "atoms_with_most_spin": [{"atom": "Pt108", "spin": 0.65}, {"atom": "O50", "spin": 0.22, "from_the_added_atom_angstrom": 2.3, "bonds": "Zr at 2.06, Zr at 2.09, Pt at 2.26 Å"}], "unpaired_electrons_tried_in_either_method": [1, 3], "starts": {"HSE06": 1, "r²SCAN": 14}, "largest_force_ev_per_angstrom": 0.016, "relaxed_positions_of_atoms_that_moved_over_0.15_angstrom": {"O4": [8.72, 9.27, 5.48], "O16": [6.82, 5.12, 5.81], "O30": [7.32, 4.11, 10.24], "O42": [10.46, 3.75, 4.85], "O50": [8.31, 1.88, 5.09], "O62": [8.55, 6.83, 4.72], "O63": [4.76, 2.43, 10.58]}}, {"charge": "−2", "unpaired_electrons": 0, "carriers": "on or beside the defect", "lowest_of_the_charges_tried_at_fermi_levels": "above 2.89 eV and below 4.10 eV", "formation_energy_in_r2scan_ev": 14.06, "correction_included_in_hse06_ev": 0.32, "bonds_of_the_added_Pt": "O at 2.03, O at 2.03, O at 2.04, O at 2.05 Å", "other_minima": [{"uncorrected_energy_over_this_in_hse06_ev": 1.0, "unpaired_electrons": 2}], "unpaired_electrons_tried_in_either_method": [0, 2], "starts": {"HSE06": 2, "r²SCAN": 16}, "largest_force_ev_per_angstrom": 0.039, "relaxed_positions_of_atoms_that_moved_over_0.15_angstrom": {"O4": [8.72, 9.32, 5.5], "O21": [6.93, 10.79, 6.81], "O25": [8.6, 10.57, 2.95], "O29": [0.38, 0.92, 4.21], "O30": [7.3, 4.12, 10.2], "O40": [8.29, 4.55, 3.31], "O42": [10.44, 3.7, 4.86], "O50": [8.2, 1.54, 5.04], "O57": [7.43, 7.74, 2.05], "O62": [8.49, 7.01, 4.61], "O63": [4.78, 2.42, 10.56], "O64": [10.98, 9.5, 4.23], "Zr83": [0.92, 4.27, 6.08], "Zr94": [7.23, 1.96, 6.72], "Zr100": [8.06, 3.4, 1.47]}}, {"charge": "−3", "unpaired_electrons": 1, "carriers": "on or beside the defect", "formation_energy_in_r2scan_ev": 17.85, "correction_included_in_hse06_ev": 0.62, "bonds_of_the_added_Pt": "O at 1.97, O at 2.04, O at 2.29, O at 2.31 Å", "atoms_with_most_spin": [{"atom": "Pt108", "spin": 0.67}, {"atom": "O16", "spin": 0.1, "from_the_added_atom_angstrom": 2.3, "bonds": "Zr at 1.99, Zr at 2.02, Pt at 2.29 Å"}], "other_minima": [{"uncorrected_energy_over_this_in_hse06_ev": 0.06, "unpaired_electrons": 1}], "unpaired_electrons_tried_in_either_method": [1, 3], "starts": {"HSE06": 2, "r²SCAN": 18}, "largest_force_ev_per_angstrom": 0.017, "relaxed_positions_of_atoms_that_moved_over_0.15_angstrom": {"O3": [1.7, 4.75, 2.14], "O4": [8.77, 9.22, 5.53], "O7": [1.09, 1.5, 1.83], "O9": [8.85, 1.86, 11.77], "O11": [4.27, 0.37, 7.09], "O12": [4.61, 3.88, 4.65], "O14": [10.69, 6.86, 3.42], "O16": [6.69, 5.3, 6.14], "O17": [10.26, 3.43, 1.88], "O25": [8.48, 10.41, 3.13], "O26": [8.67, 3.23, 7.17], "O27": [5.51, -0.03, 3.36], "O29": [0.57, 0.84, 4.44], "O30": [7.41, 4.29, 10.05], "O35": [4.75, 6.8, 5.68], "O36": [9.99, 4.21, 10.79], "O39": [5.77, 1.7, 5.24], "O40": [8.06, 4.46, 3.4], "O46": [1.71, 3.06, 11.03], "O47": [7.81, 1.69, 9.0], "O50": [9.33, 1.82, 3.58], "O54": [9.15, 5.6, 8.79], "O62": [8.51, 6.83, 4.67], "O63": [4.84, 2.48, 10.6], "O64": [10.98, 9.48, 4.16], "O67": [6.39, 2.26, 2.23], "Zr76": [0.36, 2.61, 3.43], "Zr78": [8.34, 11.14, 10.69], "Zr84": [9.06, 3.46, 9.12], "Zr87": [2.82, 1.67, 6.34], "Zr90": [9.6, 0.01, 4.52], "Zr100": [8.26, 2.83, 2.22], "Pt108": [8.29, 3.88, 5.34]}}, {"charge": "−4", "unpaired_electrons": 0, "carriers": "on or beside the defect", "lowest_of_the_charges_tried_at_fermi_levels": "above 4.10 eV", "formation_energy_in_r2scan_ev": 20.64, "correction_included_in_hse06_ev": 1.08, "bonds_of_the_added_Pt": "O at 2.00, O at 2.03, O at 2.29, Zr at 2.54 Å", "other_minima": [{"uncorrected_energy_over_this_in_hse06_ev": 0.1, "unpaired_electrons": 0}], "unpaired_electrons_tried_in_either_method": [0, 2], "starts": {"HSE06": 2, "r²SCAN": 16}, "largest_force_ev_per_angstrom": 0.024, "relaxed_positions_of_atoms_that_moved_over_0.15_angstrom": {"O1": [4.72, 6.27, 2.58], "O4": [8.73, 9.34, 5.49], "O6": [3.45, 3.38, 7.28], "O11": [4.09, 0.16, 7.09], "O12": [4.76, 4.04, 4.27], "O16": [6.71, 5.27, 5.85], "O17": [10.0, 2.69, 2.04], "O18": [5.14, 6.03, 8.74], "O20": [2.35, 5.57, 5.63], "O21": [6.94, 10.9, 6.68], "O25": [8.57, 10.57, 2.94], "O26": [9.24, 3.14, 7.5], "O27": [5.77, 0.31, 3.52], "O29": [0.33, 0.93, 4.21], "O34": [10.06, 6.49, 1.1], "O35": [4.57, 6.78, 5.29], "O36": [9.76, 4.23, 11.23], "O38": [6.23, 3.26, 7.94], "O39": [5.02, 1.92, 5.51], "O40": [8.42, 4.46, 3.05], "O42": [10.57, 3.87, 4.65], "O44": [3.68, 3.46, 2.17], "O47": [7.9, 1.49, 8.99], "O50": [8.35, 1.8, 4.82], "O51": [9.6, 0.43, 6.76], "O56": [10.67, 6.08, 6.29], "O57": [7.39, 7.79, 2.11], "O62": [8.36, 6.97, 4.64], "O64": [10.91, 9.5, 4.23], "O65": [10.89, 2.23, 9.5], "O67": [6.43, 2.57, 1.95], "O70": [1.6, 10.84, 6.67], "O72": [6.82, 8.13, 7.31], "Zr74": [5.26, 3.86, 6.23], "Zr83": [0.75, 4.26, 6.03], "Zr84": [8.99, 3.26, 9.44], "Zr90": [9.41, 0.15, 4.48], "Zr92": [4.95, 2.19, 3.18], "Zr93": [6.61, 7.22, 5.58], "Zr94": [7.8, 1.93, 6.9], "Zr103": [2.93, 7.38, 6.48], "Zr104": [3.14, 5.02, 3.69], "Pt108": [7.61, 3.64, 5.03]}}]}